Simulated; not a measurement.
{"property": "capture of carriers at a defect's level", "host": "hafnon, HfSiO₄", "formula": "HfSiO4", "space_group": "I4_1/amd", "defect": "a vacancy of Hf", "symbol": "v_Hf", "level": "(0/-1)", "series": ["Capture at the levels of v_Hf in hafnon, HfSiO₄", "Capture at the (0/-1) level of v_Hf in hafnon, HfSiO₄, alone and with a neighbouring defect", "Capture at the (0/-1) level of defects on a site of Hf in hafnon, HfSiO₄", "Capture at the (0/-1) level of a vacancy on a cation's site, in several hosts"], "method": "Every value is calculated by DFT, and not measured, in our plane-wave PAW DFT code. Each is under its method's name: the screened hybrid HSE06; DD-r²SCAN, which is r²SCAN with a share of 1/ε∞ = 0.269 of unscreened exact exchange; the middle-range hybrid HISS; or plain r²SCAN, whose gap is too narrow. The cell has 180 sites, on r²SCAN's lattice, with one mean-value k-point and smooth cutoffs centred on 510 eV (HSE06 and HISS) and 540 eV (DD-r²SCAN and r²SCAN). Each charge's start came from a search of many sites, shapes and spins in r²SCAN and HSE06, on an earlier build. HSE06 relaxed those starts. To find two states that a downhill path joins, one charge's structure is then given the other charge and relaxed. Each method relaxed both states at those spins, and followed each along the line through the minima, with closed shells kept unpolarised. Lower electronic states were searched for at both minima's structures, and not at the other points. The points take a looser SCF tolerance than the default, which moved a test's energy by under 0.2 meV. Where the carrier leaves its orbital on the defect, the difference of the two curves is extended as a straight line. Levels have Kumagai and Oba's correction (Phys. Rev. B 89, 195205), and count from that method's own band edges. The ions beyond the cell are added, as a second vibration that a point charge displaces, to the relaxation energies, Huang–Rhys factors, light, barriers and cross-sections. Cross-sections follow Alkauskas, Yan and Van de Walle (Phys. Rev. B 90, 075202), on each method's anharmonic curves. All take HSE06's electron–phonon coupling with the bands within 26 meV of the edge, uncorrected for the cell's charge, and a point charge's Sommerfeld factor at HSE06's harmonic mean mass. That analysis is by our own code. There is no spin–orbit coupling, dispersion term, vibrational entropy or narrowing of the gap by vibrations.", "lab_check": {"result": "This kind missed most of the marks that were set before it was compared with measurements. Only its levels passed. The figures are HSE06's, mostly for Si, Ge and GaN, and no gate oxide or silicon nitride was checked.", "levels": "Passed in HSE06 and DD-r²SCAN, and missed in the other two. 55 of 57 were found, and missed by 0.13 eV on average (10% of the gap), and by up to 0.67. DD-r²SCAN's missed by 0.13, HISS's by 0.18 and r²SCAN's by 0.28. Differences within a host missed by 0.14 eV, which is 90% of their mean size, though those over 0.2 eV had the right sign in 93% of pairs. The only three in oxides (Ga₂O₃ and ZnO) were all about 0.4 eV too shallow (34 to 71% of their depth). HSE06's gaps of GaN and AlN are 8% too narrow, and the other hybrids' 5 to 16% too wide. Oxides' gaps may be further off.", "relaxation_energies": "Missed. 20 were too large by 0.17 eV on average (53% of the measured mean), as an offset and not a factor, and the other hybrids' were larger still. In GaN about 0.07 eV of that comes from how the measured ones are defined. Changes within a host were good to 28%, and those over 0.1 eV had the right sign in 96% of pairs. Ten phonon energies were 37% too low, largely as they leave out the ions beyond the cell.", "light": "Missed. All 16 energies were too low, by 0.45 eV on average (17%; DD-r²SCAN's missed by 12% and HISS's by 11%) and by up to 1.3 in ZnO, though changes over 0.2 eV within a host all had the right sign. Ten widths in GaN were within 11% on average, but their order was unreliable.", "cross_sections": "Missed badly. 30 of 44 got a value. The 16 that release under three times their relaxation energy were off by a median factor of 10, and by up to 10⁵. The other 14 were off by a median factor of about 6,000, and by up to 10¹⁰ or more, nearly all too low, as were all 7 at attractive centres.", "barriers": "Missed. The cross-sections' own had a value for only 11, which missed by 0.02 eV on average, or as much as their size. Of the 16 classical barriers on the curves, 8 were under 0.1 eV, and the rest were 0.12 to 2.3 eV. So a high barrier or a small cross-section here doesn't show that the real capture is slow."}, "known_error": "A random sample, of 69 levels of 25 defects, was repeated in HSE06 in a cell about twice as large, at one k-point. In gaps over 2 eV the levels moved by 0.3% of the gap on average, the relaxation energies by 1.5% of their mean and the barriers by 5% of theirs. In narrower gaps those were 1.3%, 7% and 27%, the last mostly in a few cases. Cross-sections typically moved under twofold, but at worst by over 10⁵ (in Ge). By the later, fuller set of those repeats, about one in nine distances between the minima, and one in seven Huang–Rhys factors, moved by 10% or more. Searching 26 crossings in all coordinates changed their barriers by about 20% of their mean, and lowered 5 by over 0.1 eV. In a small cell, VASP's HSE06 repeated 172 sums of the two relaxation energies to 0.3% of their mean in the wider gaps, and to 0.5% in the narrower. In one more it ended in another electronic state, and was 55% higher. A barrier that rests on an extended curve is rough. Searching 61 defects again, with three times the random moves, found a lower state at 7 of their 183 stable charges (4%).", "definitions": "Q is the mass-weighted distance along the straight line from the higher charge's minimum (x = 0) to the lower's (x = 1). A charge's relaxation energy is its energy at the other's structure above its own minimum. Its phonon energy is from the cell's curvature along Q about that minimum, and its Huang–Rhys factor counts the phonons in its relaxation. A barrier on the curves is the least classical energy at which the two states meet, with the carrier at its band's edge. Tunnelling or a crossing off the line can make a real activation energy far lower, and a repulsive centre's field adds to it. Marcus's is (released − λ)²/4λ, for the mean relaxation energy λ, where the two are within twofold. A capture is inverted if it releases more than the final charge's relaxation energy. Light's energies are vertical ones, between the level and that band's edge. They're given where they lie in the gap and both charges keep the carrier on the defect, and don't show that it glows. A width is at half height, for a Gaussian. It takes one vibration along the line for all those in the cell, and so is narrower than they would give wherever soft and stiff ones both take part. A cross-section is for direct capture by many phonons alone, into one final structure, and is the coefficient over √(3kT/m), with the density-of-states mass. It leaves out capture through excited or hydrogen-like states, other vibrations, Auger capture and light, so a real one can be far larger. The carrier is taken to be in its band, though many oxides trap holes by themselves. A host's atom between the sites, with an empty site beside it, has sometimes just swung aside by about 1 Å, with its bonds whole. A small v is a vacancy.", "notes_with_values_in_HSE06_unless_they_name_another_method": ["Some of these results are doubtful; see the notes after them."], "band_gap_eV": {"HSE06": 7.24, "DD-r²SCAN": 8.59, "HISS": 8.21, "r²SCAN": 5.99}, "level_above_valence_band_eV": {"HSE06": 1.98, "DD-r²SCAN": 2.39, "HISS": 2.5, "r²SCAN": 0.85}, "distance_between_the_minima_u½Å": {"HSE06": 6.13, "DD-r²SCAN": 6.23, "HISS": 6.23, "r²SCAN": 5.89}, "longest_move_of_an_atom_Å": {"HSE06": 0.87, "DD-r²SCAN": 0.88, "HISS": 0.88, "r²SCAN": 0.87}, "part_of_each_relaxation_energy_from_ions_beyond_the_cell_eV": 0.31, "states": [{"charge": 0, "net_spin_μB": 0, "structure_in_HSE06": "An 8-fold site of Hf is empty. Of the host's other atoms, these have drawn together: O–O from 2.83 to 1.45 Å and O–O from 2.83 to 1.45 Å. Of the host's other atoms, these have drawn apart: O–Hf from 2.26 to 3.19 Å.", "relaxation_is_a_rough_one_from_an_extended_curve_in": "r²SCAN", "relaxation_energy_eV": {"HSE06": 2.78, "DD-r²SCAN": 3.24, "HISS": 3.75, "r²SCAN": 1.2}, "phonon_energy_meV": {"HSE06": 97, "DD-r²SCAN": 98, "HISS": 105, "r²SCAN": 86}, "Huang_Rhys_factor": {"HSE06": 29.0, "DD-r²SCAN": 33.0, "HISS": 36.0, "r²SCAN": 14.0}}, {"charge": -1, "net_spin_μB": 1, "structure_in_HSE06": "An 8-fold site of Hf is empty. Of the host's other atoms, these have drawn together: O–O from 2.83 to 1.45 Å. Of the host's other atoms, these have drawn apart: O–Hf from 2.26 to 3.18 Å.", "relaxation_energy_eV": {"HSE06": 4.58, "DD-r²SCAN": 5.14, "HISS": 5.29, "r²SCAN": 4.08}, "phonon_energy_meV": {"HSE06": 30, "DD-r²SCAN": 32, "HISS": 33, "r²SCAN": 28}, "Huang_Rhys_factor": {"HSE06": 150.0, "DD-r²SCAN": 150.0, "HISS": 160.0, "r²SCAN": 140.0}}], "electron_capture": {"reaction": "v_Hf(0) + e⁻ → v_Hf(-1)", "centre": "neutral", "energy_released_eV": {"HSE06": 5.26, "DD-r²SCAN": 6.2, "HISS": 5.71, "r²SCAN": 5.14}, "barrier_rests_on_an_extended_curve_in": "HSE06, DD-r²SCAN, HISS and r²SCAN", "barrier_on_the_curves_eV": {"HSE06": "0.0 to 0.5, by where the extension begins", "DD-r²SCAN": "0.2 to 1.0, by where the extension begins", "HISS": "0.0 to 0.4, by where the extension begins", "r²SCAN": "0.1 to 0.8, by where the extension begins"}, "Marcus's_barrier_eV": {"HSE06": 0.17, "DD-r²SCAN": 0.24, "HISS": 0.08}, "emitted_light_eV": {"HSE06": 0.68, "DD-r²SCAN": 1.06, "HISS": 0.42, "r²SCAN": 1.06}, "no_cross_section": "The curves give none."}, "hole_capture": {"reaction": "v_Hf(-1) + h⁺ → v_Hf(0)", "centre": "attractive", "energy_released_eV": {"HSE06": 1.98, "DD-r²SCAN": 2.39, "HISS": 2.5, "r²SCAN": 0.85}, "barrier_rests_on_an_extended_curve_in": "r²SCAN", "Marcus's_barrier_eV": {"HSE06": 0.2, "DD-r²SCAN": 0.19, "HISS": 0.23}, "absorbed_light_that_frees_the_carrier_eV": {"HSE06": 6.56, "DD-r²SCAN": 7.53, "HISS": 7.78, "r²SCAN": 4.93}, "no_cross_section": "No usable electron–phonon coupling was obtained."}, "agreement_between_methods": {"the_level_lies": {"in the gap's lower half": "HSE06, DD-r²SCAN, HISS and r²SCAN"}, "the_electron's_capture_is": {"inverted": "HSE06, DD-r²SCAN, HISS and r²SCAN"}, "the_hole's_capture_is": {"not inverted": "HSE06, DD-r²SCAN, HISS and r²SCAN"}, "range_of_λ_among_the_hybrids_as_percent_of_its_mean": 20}, "atoms_in_HSE06": {"orbital_that_takes_the_carrier": "By Löwdin's projections at x = 0.5 and one k-point, which can make like atoms differ, it has 44% on O1 (mostly p) and 30% on O5 (mostly p), and 2% on the half of the atoms that is furthest from the defect.", "bonds_and_near_distances_that_change_most_Å_from_0_to_-1": ["O1–O5 1.447 → 2.952", "Hf2–O1 3.184 → 2.357", "O5–O7 4.163 → 4.685", "O1–O4 3.829 → 4.276", "Hf1–O5 2.378 → 1.976", "O1–O7 3.086 → 2.686", "Hf3–O9 2.495 → 2.122", "Hf2–O9 2.135 → 2.297", "Hf1–O10 2.250 → 2.395"], "shortest_distances_between_a_vacancy's_neighbours_Å": ["O–O 1.45 → 1.45 (2.83 in the perfect crystal)", "O–O 1.45 → 2.95 (2.83 in the perfect crystal)", "O–O 2.57 → 2.59 (2.43 in the perfect crystal)", "O–O 2.62 → 2.61 (2.48 in the perfect crystal)", "O–O 2.57 → 2.66 (2.43 in the perfect crystal)", "O–O 2.61 → 2.65 (2.48 in the perfect crystal)"], "columns": "atom | place at x = 0, in Å from the defect's middle | move to x = 1, in Å | moments at x = 0 and 1, in μB | Bader charges likewise", "nearest_atoms": ["O1 | 1.56 0.40 1.00 | 0.50 -0.45 -0.55 | 0.00 0.82 | -0.81 -0.88", "O2 | -0.41 -1.59 -1.01 | 0.01 0.04 -0.01 | 0.00 0.00 | -0.81 -0.81", "O3 | -0.03 2.18 -0.34 | 0.04 -0.03 -0.05 | 0.00 0.01 | -1.50 -1.51", "O4 | -2.19 0.03 0.35 | -0.02 -0.02 -0.01 | 0.00 0.00 | -1.50 -1.49", "O5 | 0.63 1.04 1.91 | -0.58 0.28 0.22 | 0.00 0.01 | -0.86 -1.51", "O6 | -1.04 -0.65 -1.91 | 0.00 0.04 -0.01 | 0.00 0.00 | -0.86 -0.86", "O7 | 1.43 0.04 -2.06 | 0.03 0.00 -0.10 | 0.00 0.00 | -1.51 -1.52", "O8 | -0.04 -1.44 2.06 | 0.04 0.09 -0.02 | 0.00 0.00 | -1.52 -1.50", "Hf1 | 0.03 3.28 1.39 | -0.03 -0.12 0.03 | 0.00 0.00 | 2.84 2.84", "Hf2 | 3.34 0.02 -1.61 | -0.01 0.00 0.07 | 0.00 0.00 | 2.84 2.84", "O9 | 4.11 0.02 0.38 | 0.41 -0.01 0.04 | 0.00 0.02 | -1.56 -1.54", "O10 | 0.03 4.58 -0.45 | -0.01 0.01 -0.05 | 0.00 0.00 | -1.52 -1.54", "Hf3 | 6.57 0.00 -0.01 | 0.03 0.00 -0.01 | 0.00 0.00 | 2.85 2.85"]}, "curves_in_HSE06": {"columns": "x | Q in u½Å | the cell's energy in eV above its own minimum, of v_Hf(0) | of v_Hf(-1). Brackets mark a point that the curve leaves out, as one charge's electrons are changing their state there or before it, and a dash one that wasn't obtained.", "points": ["-0.21 | -1.29 | 2.667 | –", "-0.17 | -1.02 | 1.449 | –", "-0.12 | -0.73 | 0.623 | –", "-0.09 | -0.54 | 0.316 | (4.673)", "0.00 | 0.00 | 0.000 | (4.277)", "0.12 | 0.77 | 0.338 | 2.621", "0.25 | 1.53 | 0.965 | 1.510", "0.38 | 2.30 | 1.563 | 0.912", "0.50 | 3.07 | 2.004 | 0.580", "0.62 | 3.83 | 2.240 | 0.374", "0.75 | 4.60 | 2.343 | 0.211", "0.88 | 5.37 | 2.403 | 0.062", "1.00 | 6.13 | 2.478 | 0.000", "1.19 | 7.31 | (2.722) | 0.173", "1.35 | 8.30 | (3.149) | 0.630", "1.51 | 9.26 | – | 1.440", "1.66 | 10.18 | – | 2.648"]}, "host_crystal": {"primitive_cell_Å": ["3.2906 3.2906 2.9854", "-3.2906 -3.2906 2.9854", "3.2906 -3.2906 -2.9854"], "supercell_matrix": [[3, 1, 1], [-1, 0, 2], [-2, -3, -2]], "nearest_image_Å": 13.7, "means_over_directions_in_r²SCAN": {"optical_permittivity": 3.72, "static_permittivity": 11.6, "mean_longitudinal_optical_phonon_meV": 95}, "masses_of_one_band_and_valley_in_HSE06": {"electron": {"density_of_states": 6.1, "harmonic_mean": 2.6}, "hole": {"density_of_states": 3.6, "harmonic_mean": 2.3}}}, "notes_on_the_results": {"notes_with_values_in_HSE06_unless_they_name_another_method": ["At the other charge's structure v_Hf(0) has a lower electronic state than the one whose values are given: by 1.03 eV in HSE06 (net spin 2 μB), 1.57 eV in DD-r²SCAN (net spin 2 μB) and 1.67 eV in HISS (net spin 2 μB).", "v_Hf(-1) is never the lowest charge (a negative U), by at least 0.21 eV: 0 and -2 are equal at 1.77 eV from the valence band's edge.", "In HSE06, DD-r²SCAN, HISS and r²SCAN the carrier changes its orbital on the defect between the minima. The curves keep to one orbital, so barriers beyond that change are less sure.", "In HSE06, DD-r²SCAN and HISS an atom moves by over 0.6 Å, so one straight vibration describes the change only roughly.", "In r²SCAN a curve has a hump between the minima, so the straight line is a poor path, and its barriers, phonon energies and cross-sections may be far off."]}, "run_times": ["HSE06 relaxation and search for lower electronic states in our DFT code, 3 runs (179 atoms): 28 to 74 s each on one H100.", "HSE06 in our DFT code: both charges' relaxations, the points of both curves, and the searches for lower electronic states (179 atoms): 349 s on one H100.", "HSE06 relaxation of the perfect supercell, and band edges in the primitive cell, in our DFT code (180 atoms): 23 s on one H200.", "HSE06 electron–phonon couplings with the band edges in our DFT code (179 atoms): 118 s on one H100.", "DD-r²SCAN in our DFT code: both charges' relaxations, the points of both curves, and the searches for lower electronic states (179 atoms): 639 s on one H100.", "DD-r²SCAN relaxation of the perfect supercell, and band edges in the primitive cell, in our DFT code (180 atoms): 21 s on one H200.", "HISS in our DFT code: both charges' relaxations, the points of both curves, and the searches for lower electronic states (179 atoms): 525 s on one H100.", "HISS relaxation of the perfect supercell, and band edges in the primitive cell, in our DFT code (180 atoms): 57 s on one H200.", "r²SCAN in our DFT code: both charges' relaxations, the points of both curves, and the searches for lower electronic states (179 atoms): 3,714 s on 32 vCPUs (Intel Xeon).", "r²SCAN relaxation of the perfect supercell, and band edges in the primitive cell, in our DFT code (180 atoms): 29 s on 32 vCPUs (AMD EPYC)."]}